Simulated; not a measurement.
{"formula": "ScCo2C", "space_group": "P6_222", "property": "magnetic moments under pressure", "method": {"name": "r²SCAN, from cells of slightly less and more volume with the shape and atoms relaxed, at 0 K", "program": "dft", "known_error": "In our tests of r²SCAN on three strongly magnetic metals, the net moment's fall with pressure was within 12% of the measured one in two of them, but three times too small in YFe₂, and in 29 crystals whose d ln m/d ln V was 1 or more, another meta-GGA found no magnetic order in half, and typically differed by a factor of two in the rest."}, "notes": ["The remaining notes are on the crystal's structure and ground state.", "r²SCAN puts the magnetic metals Cr, Fe and Co too low in energy beside many of their compounds, so one that has been made can seem unstable, most of all where that element is among its competing phases.", "r²SCAN can give a metal moments that are too large, or that the real one lacks, and can choose the wrong order."], "caution": "The crystal's structure or ground state is in some doubt; see the notes after the results.", "structure": {"cell": {"a": 4.685, "c": 7.166}, "sites": [["Sc", "3c", 0.5, 0, 0], ["Co", "6i", 0.1489, 0.2978, 0], ["C", "3d", 0.5, 0, 0.5]], "relaxed_in": "r²SCAN", "starting_structure": "a calculated one, made by putting other elements into a structure from the Materials Project or the Crystallography Open Database and relaxing it with the learned potential PET-OMat"}, "values": {"log_moment_slope_with_log_volume": 3.73, "hydrostatic_bulk_modulus_GPa": 187}, "ground_state": {"method": "r²SCAN", "program": "dft", "energy_above_hull_meV_per_atom": 72, "magnetic_order": "ferrimagnetic", "kind_of_order_is_decided_in_this_method": false}, "notes_on_the_results": {"notes": ["With 2% less and more volume (steps of 0.02 in ln V), and the shape and atoms relaxed, in the same magnetic order, the pressure changes by +3.89 and −3.58 GPa, which is a bulk modulus of 187 GPa. Each 1% of volume changes a by 0.30% and c by 0.40%.", "The integral of the spin density's size, which is 0.44 μB per atom, changes by −7.71% when squeezed and by +7.22% when stretched, so d ln m/d ln V is 3.73. The net moment changes by −0.013 and +0.006 μB per formula unit.", "The remaining notes are on the crystal's structure and ground state.", "The magnetic order is undecided, since the lowest states are too close to rank with confidence."]}, "run_times": {"this_property": ["r²SCAN relaxation in a fixed cell, 9 runs (12 atoms, 648 k-points, spin-polarised): from 38 s (1 step) to 2.6 min (3 steps) on 16 vCPUs, summing to 14 min."]}}